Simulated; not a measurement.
{"material": "amorphous SiO₂/largely crystalline HfO₂ with an oxide layer of Po, at 3.6×10¹⁴ cations/cm²", "family": "thinner and thicker dipole layers between amorphous silica and largely crystalline hafnia", "design": {"dopant": "Po", "codopant": null, "share": 50, "cations": 4}, "added_cations_1e14_per_cm2": {"Po": 3.63}, "method": "Learned potentials made this structure. NEP89 quenched the two films, and PET-MAD relaxed them, and then, with every mass set to 25 u, melted the middle of the stack at 5000 K, held it at 3200 K for 4.5 ps, cooled it to 1400 K in 9 ps and then to 100 K, and relaxed it. r²SCAN at 500 eV (PAW, Γ point, dipole correction) then relaxed it for up to 12 steps, towards 0.12 eV/Å. Atoms tagged 0 stayed where the potentials put them, and those tagged 2 moved as one body. The undoped stacks' and crystalline oxides' values were calculated beforehand in the DFT code, with the same PAW files. A threshold shift is the vacuum step of a blank, which is the same stack with a layer of HfO₂, less this stack's. The blank's layer has as many cations as this one. What HSE06 adds to the blank is taken from a blank with eight. No cell was tested for whether bonds still join the silica to the hafnia.", "check_against_measurements": "At this dose the method failed its check. With La, Al and Y, mean shifts from the blank were 0.165 V off, where predicting no shift gives 0.166, though the three came out in the measured order. From the stack with no layer, which wasn't the check's zero, they were 0.05 V off. The measured values were interpolated or scaled from other doses, and the other elements and quantities are unchecked at this one. No measured shift was compared for Po.", "limits": "There is no silicon channel, gate metal or fixed charge, and the layer was put at the interface by hand. The potentials have no explicit long-range electrostatics. PET-MAD's energies favour large dipoles more than r²SCAN's do, so it probably exaggerates differences between layers. The slab's free faces can set its gap. The melt's height is fixed by an assumed volume for each oxide, which the added thickness mostly repeats.", "note": "This is one small glass. Its step scatters from glass to glass by 0.6 to 1.2 V, depending on the layer, so only the mean of many is a prediction. A state's shares are as the DFT code divides it among the atoms, and another division would give other shares.", "zero_of_the_shifts": "The blank only adds HfO₂ to HfO₂, which should shift nothing, yet its vacuum step lies 0.21 ± 0.05 V from that of the stack with no layer, for an unknown cause. So the zero of these shifts is unsure by about that much, and those from the blank were mostly more negative than the measured ones.", "threshold_shift_of_all_cells_V": {"mean": -0.795, "standard_error": 0.072, "cells": 125, "mean_from_the_stack_with_no_layer": -0.567}, "r2SCAN": {"vacuum_step_hafnia_less_silica_eV": -0.197, "slab_gap_eV": 3.234, "highest_filled_state_shares": {"Si": 0.0, "O": 0.95, "Hf": 0.04, "Po": 0.0}, "lowest_empty_state_shares": {"Si": 0.03, "O": 0.46, "Hf": 0.04, "Po": 0.46}, "threshold_shift_V": -1.246, "largest_force_left_eV_per_angstrom": 0.045, "dopants": {"Po": {"effective_coordination_number": 3.61, "oxygen_bond_angstrom": 2.067, "share_of_its_oxygens_on_Si": 0.29, "share_of_its_oxygens_on_Hf": 0.79}}, "Si_O_Si_bridges": 41, "oxygens_on_one_Si": 13, "O_O_bonds": 0}, "structure_from_the_learned_potentials": {"cell_angstrom": [10.5, 10.5, 28.0], "elements": "Si O O O O O O Si O Si O O Si O Si Si O O O O O O O Si O Si Si Si O Si O O Si O Si O O O Si Si O O O O O O Si Si O O O O O O Si Si O O O O O Si Si O O O O Si O Si O Si Hf O O Hf O O Hf Hf Hf O O Hf O O Hf O O O O O O Hf Hf O O Hf O O O O O O O O Hf O O Hf O O Hf Hf O O Hf O O O O O O Hf O Hf O O O Hf O O O Hf Hf Hf Hf O O O O O Hf Hf Po O O O Po O O Po O O Po O", "tags": "111010101010111010011001010101100011111010010110000111001101001101000001211112221112221121212212111211121112221221221211222121111212212121212222111111111111", "positions_angstrom": [[3.599, 5.944, 16.219], [1.699, 1.871, 12.327], [8.153, 1.911, 11.833], [4.388, 4.452, 6.113], [1.993, 10.266, 14.192], [7.135, 4.186, 6.046], [9.151, 9.991, 11.853], [8.097, 5.47, 6.421], [5.111, 5.956, 16.842], [2.338, 1.19, 5.857], [6.148, 3.516, 11.008], [5.652, 2.505, 7.49], [5.55, 6.249, 9.07], [6.733, 6.523, 10.162], [7.291, 2.439, 10.57], [0.326, 8.301, 8.482], [8.648, 7.415, 11.779], [5.387, 7.601, 8.09], [7.51, 8.94, 7.024], [3.135, 9.33, 17.473], [4.694, 5.397, 12.326], [2.685, 3.723, 7.825], [7.8, 0.941, 7.614], [8.396, 0.602, 12.792], [9.202, 10.196, 5.468], [3.618, 3.009, 16.246], [0.176, 9.542, 5.8], [3.558, 6.089, 11.37], [9.549, 5.746, 5.72], [2.87, 1.156, 11.458], [8.203, 3.064, 9.414], [5.148, 8.707, 5.829], [6.307, 1.23, 8.262], [0.181, 9.492, 7.414], [2.064, 8.62, 10.924], [7.292, 5.306, 12.457], [9.634, 8.477, 9.588], [4.145, 5.98, 9.849], [9.307, 4.238, 9.083], [5.132, 10.328, 6.085], [5.882, 3.304, 13.616], [1.743, 5.409, 5.885], [5.978, 4.854, 8.327], [2.157, 5.347, 11.698], [0.517, 6.892, 7.692], [2.842, 1.965, 9.978], [5.93, 4.337, 12.373], [0.481, 6.482, 6.118], [0.49, 7.967, 5.332], [2.345, 2.781, 5.4], [3.814, 0.568, 5.54], [2.512, 10.145, 11.075], [1.72, 8.4, 9.349], [6.412, 1.26, 9.854], [2.765, 4.144, 6.255], [6.256, 7.944, 6.76], [3.529, 4.47, 15.536], [6.205, 9.114, 17.4], [8.501, 5.274, 7.996], [4.286, 1.257, 12.202], [6.557, 0.323, 5.422], [7.849, 10.387, 6.353], [7.947, 6.096, 11.142], [9.14, 5.215, 10.463], [1.267, 0.123, 5.228], [0.246, 3.581, 8.841], [5.297, 0.058, 7.711], [2.272, 2.344, 8.57], [1.971, 1.234, 7.441], [5.749, 4.013, 6.936], [7.004, 6.656, 6.141], [9.624, 8.588, 11.227], [9.995, 2.276, 22.337], [2.072, 3.995, 19.122], [8.413, 4.142, 15.336], [9.968, 7.407, 16.075], [0.649, 6.831, 14.475], [3.597, 4.025, 22.764], [2.155, 7.524, 21.242], [4.746, 5.773, 22.33], [0.943, 2.373, 18.492], [4.603, 10.02, 14.864], [4.704, 0.755, 18.943], [9.993, 5.775, 22.346], [5.995, 5.774, 20.745], [6.037, 0.523, 22.711], [5.312, 1.339, 13.89], [1.757, 0.568, 19.12], [8.846, 7.526, 22.772], [7.005, 4.083, 19.04], [8.849, 0.532, 22.772], [9.863, 8.043, 18.176], [8.846, 4.024, 22.767], [4.744, 9.271, 22.336], [2.835, 9.017, 15.501], [0.745, 9.269, 20.76], [4.96, 2.866, 17.103], [8.754, 4.059, 17.463], [8.291, 7.114, 14.91], [0.788, 4.027, 22.71], [7.394, 7.542, 19.169], [3.585, 2.059, 14.842], [9.855, 0.183, 17.98], [3.273, 9.272, 20.948], [3.557, 7.198, 15.171], [3.242, 7.688, 11.548], [1.06, 9.282, 18.38], [8.524, 2.277, 20.948], [0.789, 0.525, 22.71], [7.41, 7.526, 21.239], [7.724, 2.283, 17.324], [3.597, 7.523, 22.763], [9.996, 9.275, 22.347], [6.081, 6.082, 18.651], [8.523, 9.278, 20.961], [3.269, 5.774, 20.947], [8.232, 9.253, 18.39], [0.752, 2.274, 20.755], [8.537, 9.377, 16.29], [7.364, 0.443, 19.153], [0.743, 5.778, 20.759], [3.276, 2.272, 20.954], [6.038, 4.03, 22.711], [6.102, 2.088, 18.605], [3.598, 0.522, 22.767], [4.681, 9.293, 18.795], [4.65, 7.348, 19.11], [10.214, 5.68, 17.02], [10.088, 3.963, 18.91], [7.411, 0.527, 21.244], [1.754, 7.557, 19.199], [8.522, 5.777, 20.958], [6.037, 7.52, 22.706], [1.02, 5.68, 18.616], [7.408, 4.027, 21.239], [8.892, 1.052, 16.276], [4.744, 2.274, 22.343], [2.27, 2.45, 16.931], [5.998, 2.28, 20.76], [0.946, 8.817, 16.324], [0.787, 7.526, 22.72], [5.998, 9.27, 20.753], [2.159, 4.023, 21.238], [2.16, 0.523, 21.24], [0.493, 5.45, 13.006], [7.57, 5.789, 17.162], [9.258, 0.943, 14.156], [1.013, 3.93, 14.11], [1.419, 1.737, 14.361], [2.405, 6.027, 17.255], [0.661, 8.292, 11.713], [6.555, 9.246, 15.323], [6.787, 0.752, 15.583], [6.877, 0.092, 13.152], [7.011, 5.535, 15.187], [10.18, 2.518, 16.754]]}, "structure_after_r2SCAN": {"cell_angstrom": [10.5, 10.5, 28.0], "elements": "Si O O O O O O Si O Si O O Si O Si Si O O O O O O O Si O Si Si Si O Si O O Si O Si O O O Si Si O O O O O O Si Si O O O O O O Si Si O O O O O Si Si O O O O Si O Si O Si Hf O O Hf O O Hf Hf Hf O O Hf O O Hf O O O O O O Hf Hf O O Hf O O O O O O O O Hf O O Hf O O Hf Hf O O Hf O O O O O O Hf O Hf O O O Hf O O O Hf Hf Hf Hf O O O O O Hf Hf Po O O O Po O O Po O O Po O", "tags": "111010101010111010011001010101100011111010010110000111001101001101000001211112221112221121212212111211121112221221221211222121111212212121212222111111111111", "positions_angstrom": [[3.672, 6.185, 15.925], [1.739, 2.069, 12.265], [8.184, 1.996, 11.76], [4.388, 4.452, 6.113], [1.989, 10.487, 14.056], [7.135, 4.186, 6.046], [9.159, 10.041, 11.776], [8.097, 5.47, 6.421], [5.187, 6.25, 16.537], [2.338, 1.19, 5.857], [6.135, 3.564, 10.931], [5.652, 2.505, 7.49], [5.546, 6.255, 9.056], [6.76, 6.552, 10.103], [7.281, 2.483, 10.515], [0.326, 8.301, 8.482], [8.675, 7.431, 11.72], [5.387, 7.601, 8.09], [7.51, 8.94, 7.024], [3.119, 9.563, 17.231], [4.717, 5.475, 12.27], [2.685, 3.723, 7.825], [7.8, 0.941, 7.614], [8.413, 0.672, 12.699], [9.202, 10.196, 5.468], [3.662, 3.276, 16.004], [0.176, 9.542, 5.8], [3.556, 6.175, 11.346], [9.549, 5.746, 5.72], [2.852, 1.229, 11.444], [8.194, 3.079, 9.351], [5.148, 8.707, 5.829], [6.307, 1.23, 8.262], [0.181, 9.492, 7.414], [2.063, 8.688, 10.899], [7.316, 5.34, 12.363], [9.624, 8.483, 9.558], [4.139, 6.011, 9.827], [9.323, 4.231, 9.051], [5.132, 10.328, 6.085], [5.925, 3.386, 13.538], [1.743, 5.409, 5.885], [5.978, 4.854, 8.327], [2.136, 5.489, 11.699], [0.517, 6.892, 7.692], [2.882, 1.989, 9.952], [5.936, 4.398, 12.293], [0.481, 6.482, 6.118], [0.49, 7.967, 5.332], [2.345, 2.781, 5.4], [3.814, 0.568, 5.54], [2.411, 10.233, 11.08], [1.723, 8.439, 9.328], [6.416, 1.27, 9.85], [2.765, 4.144, 6.255], [6.256, 7.944, 6.76], [3.617, 4.709, 15.246], [6.207, 9.31, 17.251], [8.501, 5.274, 7.996], [4.302, 1.284, 12.114], [6.557, 0.323, 5.422], [7.849, 10.387, 6.353], [7.98, 6.124, 11.062], [9.17, 5.218, 10.417], [1.267, 0.123, 5.228], [0.247, 3.532, 8.804], [5.297, 0.058, 7.711], [2.272, 2.344, 8.57], [1.971, 1.234, 7.441], [5.749, 4.013, 6.936], [7.004, 6.656, 6.141], [9.632, 8.624, 11.19], [10.029, 2.527, 22.071], [2.125, 4.235, 18.849], [8.537, 4.426, 15.053], [9.921, 7.662, 15.898], [0.662, 7.038, 14.323], [3.631, 4.276, 22.497], [2.189, 7.775, 20.976], [4.78, 6.024, 22.064], [0.982, 2.62, 18.253], [4.598, 10.163, 14.731], [4.767, 0.986, 18.652], [10.028, 6.026, 22.079], [6.029, 6.025, 20.479], [6.071, 0.774, 22.445], [5.324, 1.426, 13.795], [1.805, 0.819, 18.85], [8.88, 7.778, 22.506], [7.052, 4.346, 18.764], [8.883, 0.783, 22.505], [9.876, 8.26, 17.993], [8.881, 4.275, 22.501], [4.778, 9.522, 22.069], [2.798, 9.177, 15.286], [0.779, 9.52, 20.494], [4.976, 3.162, 16.896], [8.812, 4.319, 17.203], [8.294, 7.346, 14.627], [0.822, 4.278, 22.444], [7.436, 7.742, 18.922], [3.619, 2.258, 14.66], [9.87, 0.389, 17.772], [3.307, 9.523, 20.682], [3.589, 7.404, 14.847], [3.279, 7.789, 11.492], [1.073, 9.524, 18.158], [8.558, 2.528, 20.682], [0.823, 0.777, 22.444], [7.444, 7.777, 20.972], [7.739, 2.577, 17.039], [3.631, 7.775, 22.496], [10.03, 9.526, 22.081], [6.114, 6.323, 18.386], [8.558, 9.529, 20.695], [3.303, 6.025, 20.68], [8.242, 9.468, 18.226], [0.786, 2.526, 20.488], [8.526, 9.536, 16.112], [7.425, 0.719, 18.873], [0.777, 6.03, 20.492], [3.31, 2.524, 20.687], [6.072, 4.282, 22.444], [6.143, 2.339, 18.355], [3.632, 0.773, 22.5], [4.625, 9.525, 18.598], [4.684, 7.571, 18.853], [10.272, 5.926, 16.793], [10.131, 4.185, 18.645], [7.446, 0.778, 20.977], [1.812, 7.803, 18.928], [8.556, 6.028, 20.691], [6.071, 7.771, 22.44], [1.1, 5.935, 18.348], [7.442, 4.278, 20.972], [8.881, 1.237, 16.115], [4.778, 2.525, 22.076], [2.277, 2.74, 16.646], [6.032, 2.531, 20.494], [0.917, 9.02, 16.112], [0.822, 7.777, 22.454], [6.032, 9.521, 20.487], [2.193, 4.274, 20.971], [2.195, 0.774, 20.973], [0.488, 5.574, 12.988], [7.65, 6.075, 16.893], [9.287, 1.055, 14.03], [1.102, 4.125, 14.11], [1.448, 1.961, 14.297], [2.491, 6.265, 16.978], [0.662, 8.319, 11.676], [6.531, 9.396, 15.211], [6.775, 0.905, 15.453], [6.904, 0.163, 13.054], [7.086, 5.754, 14.945], [10.216, 2.686, 16.496]]}, "run_times": ["melt and quench of 2 cells with the learned potential PET-MAD, 64 runs (156 atoms): 1,996 to 5,693 s each on 4 vCPUs (AMD EPYC, Intel Xeon).", "r²SCAN relaxation, 128 runs (156 atoms): 351 to 2,498 s each on 16 vCPUs (AMD EPYC, Intel Xeon).", "HSE06 single point, 4 runs (156 atoms): 860 to 1,402 s each on 16 vCPUs (AMD EPYC, Intel Xeon)."]}